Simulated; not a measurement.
{"formula": "TiPd8Al2", "space_group": "C2/m", "property": "plasma frequency and Fermi velocity", "method": {"name": "r²SCAN", "program": "The DFT code and BoltzTraP2 26.3.1", "known_error": "In our tests on 28 metals, its plasma frequencies missed the measured ones by 13% in the median and were mostly too high, most of all in the magnets Fe and FeSn, at 1.7 and 2.6 times the measured."}, "notes": ["BoltzTraP2 interpolated the bands from 2646 irreducible k-points. The sums over the Fermi surface are at 300 K, without spin–orbit coupling. The plasma frequency is Drude's, unscreened. All electrons are taken to have one mean free path λ, which isn't calculated. Correlations that make electrons heavier are left out."], "structure": {"cell": {"a": 13.556, "b": 4.063, "c": 6.259, "beta": 110.58}, "sites": [["Ti", "2a", 0, 0, 0], ["Pd", "4i", 0.1071, 0, 0.4614], ["Pd", "4i", 0.1768, 0, 0.9304], ["Pd", "4i", 0.3486, 0, 0.791], ["Pd", "4i", 0.4606, 0, 0.269], ["Al", "4i", 0.2841, 0, 0.346]], "relaxed_in": "r²SCAN", "starting_structure": "a calculated one from the Alexandria database"}, "values": {"plasma_frequency_eV": 3.48, "rms_fermi_velocity_1e5_m_per_s": 3.7, "resistivity_times_mean_free_path_1e-16_ohm_m2": 16.8, "lowest_plasma_frequency_eV": 3.08, "highest_plasma_frequency_eV": 3.81, "resistivity_times_mean_free_path_along_best_axis_1e-16_ohm_m2": 15.1, "resistivity_times_mean_free_path_along_worst_axis_1e-16_ohm_m2": 20.1}, "ground_state": {"method": "r²SCAN", "program": "dft", "energy_above_hull_meV_per_atom": 62, "magnetic_order": "none"}, "notes_on_the_results": {"notes": ["The plasma frequency is 3.81 eV at 30° from the normal to the ab plane, 3.50 along b and 3.08 at 10° from [10−1], with a root mean square of 3.48. On their own k-mesh, these sums have 0.50 states per eV and atom at the Fermi level.", "The resistivity times λ is 15.1 × 10⁻¹⁶ Ω m² along b, 15.8 at 21° from the normal to the ab plane and 20.1 along [10−1], with a harmonic mean of 16.8."]}, "run_times": {"this_property": ["r²SCAN single point with band energies, 10 runs (11 atoms, 300 k-points): from 16 s (bands at 137 k-points) to 37 s (bands at 320 k-points) on 16 vCPUs, summing to 4.7 min.", "BoltzTraP2, band interpolation and Boltzmann transport, 4 runs (11 atoms, 6 bands): from 3 s (137 irreducible k-points) to 32 s (2,646 irreducible k-points) on 4 vCPUs (Intel Xeon), summing to 47 s.", "Together these used 78 vCPU-minutes."]}}